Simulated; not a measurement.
{"formula": "Ba2Pt6SnB", "space_group": "R-3m", "property": "electric field gradients and quadrupole couplings", "method": {"name": "r²SCAN", "program": "dft", "known_error": "These runs use's own PAW data, which differ from the ground state's."}, "notes": ["The gradients are for atoms at rest. Vzz is the tensor's principal value of largest size. A coupling is the size of eQVzz/h, for the isotope's tabulated quadrupole moment Q (Stone, IAEA, INDC(NDS)-0833, 2021).", "Spin–orbit coupling is left out, which can move the gradients at and beside Pt and Sn. In our tests it moved some heavy elements' by next to nothing, and Bi's in Bi₂Se₃ by over half.", "We haven't compared a gradient at Pt with measurement, so the known error doesn't cover it."], "caution": "Some of these results are doubtful; see the notes after them.", "values": {"sites": {"Ba": {"Vzz_1e21_V_per_m2": -0.94, "asymmetry": 0.0, "isotope": "137Ba", "quadrupole_coupling_size_MHz": 5.37, "highest_NQR_line_MHz": 2.68}, "Pt": {"Vzz_1e21_V_per_m2": -16.2, "asymmetry": 0.02, "Vzz_axis": "towards a neighbouring B"}, "Sn": {"Vzz_1e21_V_per_m2": -19.6, "asymmetry": 0.0}, "B": {"Vzz_1e21_V_per_m2": 0.11, "asymmetry": 0.0, "isotope": "11B", "quadrupole_coupling_size_MHz": 0.106, "highest_NQR_line_MHz": 0.053}}}, "structure": {"cell": {"a": 6.046, "c": 19.283}, "sites": [["Ba", "6c", 0, 0, 0.2825], ["Pt", "18h", 0.1542, 0.8458, 0.112], ["Sn", "3a", 0, 0, 0], ["B", "3b", 0, 0, 0.5]], "relaxed_in": "r²SCAN", "starting_structure": "a calculated one from the Alexandria database"}, "ground_state": {"method": "r²SCAN", "program": "dft", "energy_above_hull_meV_per_atom": 34, "magnetic_order": "none"}, "notes_on_the_results": {"notes": ["Among the atoms of Pt, Vzz lies along 3 different directions.", "By Löwdin's projections in the DFT code, Pt's d orbitals hold 9.01 electrons, and dxy + dx²−y² − (dxz + dyz)/2 − dz² is +0.28, with z along the axis of Vzz. These counts move charge from anions to cations, so they compare only between sites with like neighbours, and to about 0.03 electron. A positive imbalance makes Vzz more positive, but uneven p orbitals, which aren't counted, often outweigh it.", "The gradient at Pt is what is left of large parts that cancel.", "At Ba, Sn and B, a coarser mesh of k-points may change the gradient by up to a quarter, or by 0.04 × 10²¹ V/m² where it is small."]}, "run_times": {"this_property": ["r²SCAN single point with electric field gradients (10 atoms, 1,960 k-points): 2.3 min on 4 vCPUs (Intel Xeon).", "r²SCAN single point with electric field gradients on a coarser k-mesh as a check (10 atoms, 11×11×11 k-mesh): 48 s on 4 vCPUs (Intel Xeon).", "r²SCAN single point (10 atoms, 448 k-points): 23 s on 4 vCPUs (AMD EPYC).", "Together these used 14 vCPU-minutes."]}}